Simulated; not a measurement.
{"formula": "C4H6I2S3", "space_group": "P2_1/c", "property": "electric field gradients and quadrupole couplings", "method": {"name": "r²SCAN+rVV10", "program": "dft", "known_error": "In our tests on 74 crystals, 83 quadrupole couplings of various elements lay typically 10% from the measured ones, and within 25% four times in five, though small ones can be far off."}, "notes": ["The gradients are for atoms at rest. Vzz is the tensor's principal value of largest size. A coupling is the size of eQVzz/h, for the isotope's tabulated quadrupole moment Q (Stone, IAEA, INDC(NDS)-0833, 2021). A site's number counts its element's sites in the structure's order.", "Spin–orbit coupling is left out, which can move the gradients at and beside I. In our tests it moved some heavy elements' by next to nothing, and Bi's in Bi₂Se₃ by over half.", "Our tests had no ²H. Where water or a CH₃, NH₃ or NH₄ group turns, a measured coupling is an average, and can be far smaller.", "The remaining notes are on the crystal's structure and ground state.", "In a crystal of molecules, the gap in r²SCAN+rVV10 was typically 35 to 45% narrower than by G₀W₀ in our tests.", "With spin–orbit coupling a gap in r²SCAN+rVV10 is usually too narrow, so it needn't be nearer the real one than the gap without."], "caution": "Some of these results are doubtful; see the notes after them.", "values": {"sites": {"C1": {"Vzz_1e21_V_per_m2": 2.42, "asymmetry": 0.36}, "C2": {"Vzz_1e21_V_per_m2": 3.19, "asymmetry": 0.21}, "C3": {"Vzz_1e21_V_per_m2": -1.13, "asymmetry": 0.58}, "C4": {"Vzz_1e21_V_per_m2": 3.01, "asymmetry": 0.17}, "H1": {"Vzz_1e21_V_per_m2": 2.69, "asymmetry": 0.05, "isotope": "2H", "quadrupole_coupling_size_MHz": 0.186, "highest_NQR_line_MHz": 0.142}, "H2": {"Vzz_1e21_V_per_m2": 2.71, "asymmetry": 0.03, "isotope": "2H", "quadrupole_coupling_size_MHz": 0.187, "highest_NQR_line_MHz": 0.142}, "H3": {"Vzz_1e21_V_per_m2": 2.66, "asymmetry": 0.03, "isotope": "2H", "quadrupole_coupling_size_MHz": 0.184, "highest_NQR_line_MHz": 0.139}, "H4": {"Vzz_1e21_V_per_m2": 2.65, "asymmetry": 0.04, "isotope": "2H", "quadrupole_coupling_size_MHz": 0.183, "highest_NQR_line_MHz": 0.139}, "H5": {"Vzz_1e21_V_per_m2": 2.69, "asymmetry": 0.05, "isotope": "2H", "quadrupole_coupling_size_MHz": 0.186, "highest_NQR_line_MHz": 0.142}, "H6": {"Vzz_1e21_V_per_m2": 2.65, "asymmetry": 0.03, "isotope": "2H", "quadrupole_coupling_size_MHz": 0.183, "highest_NQR_line_MHz": 0.139}, "S1": {"Vzz_1e21_V_per_m2": 17.8, "asymmetry": 0.86, "isotope": "33S", "quadrupole_coupling_size_MHz": 29.9, "highest_NQR_line_MHz": 16.7}, "S2": {"Vzz_1e21_V_per_m2": 16.1, "asymmetry": 0.36, "isotope": "33S", "quadrupole_coupling_size_MHz": 27.1, "highest_NQR_line_MHz": 13.8}, "S3": {"Vzz_1e21_V_per_m2": 19.0, "asymmetry": 0.94, "isotope": "33S", "quadrupole_coupling_size_MHz": 31.9, "highest_NQR_line_MHz": 18.2}, "I1": {"Vzz_1e21_V_per_m2": 142, "asymmetry": 0.02, "Vzz_axis": "along its bonds to I and S", "isotope": "127I", "quadrupole_coupling_size_MHz": 2357, "highest_NQR_line_MHz": 707}, "I2": {"Vzz_1e21_V_per_m2": 76.0, "asymmetry": 0.06, "Vzz_axis": "towards a neighbouring I", "isotope": "127I", "quadrupole_coupling_size_MHz": 1264, "highest_NQR_line_MHz": 379}}}, "structure": {"cell": {"a": 8.576, "b": 8.882, "c": 13.04, "beta": 103.02}, "sites": [["C", "4e", 0.0353, 0.2385, 0.4886], ["C", "4e", 0.1988, 0.1996, 0.3251], ["C", "4e", 0.2523, 0.0518, 0.3789], ["C", "4e", 0.3185, 0.0699, 0.4959], ["H", "4e", 0.1591, 0.1842, 0.2402], ["H", "4e", 0.1555, 0.5307, 0.8635], ["H", "4e", 0.2942, 0.2161, 0.8396], ["H", "4e", 0.348, 0.0075, 0.3442], ["H", "4e", 0.3631, 0.5365, 0.0333], ["H", "4e", 0.4143, 0.1537, 0.5134], ["S", "4e", 0.0246, 0.2161, 0.8605], ["S", "4e", 0.1028, 0.694, 0.4485], ["S", "4e", 0.1698, 0.1233, 0.5688], ["I", "4e", 0.3298, 0.5401, 0.5833], ["I", "4e", 0.4157, 0.629, 0.2847]], "relaxed_in": "r²SCAN+rVV10", "starting_structure": "a measured one from the Crystallography Open Database"}, "ground_state": {"method": "r²SCAN+rVV10", "program": "dft", "energy_above_hull_meV_per_atom": 80, "magnetic_order": "none"}, "notes_on_the_results": {"notes": ["By Löwdin's projections, I1's p orbital along the axis of Vzz holds 1.05 electrons, and the two across it 1.95 each on average; I2's p orbital along the axis of Vzz holds 1.41 electrons, and the two across it 1.95 each on average. These counts move charge from anions to cations, so they compare only between sites with like neighbours, and to about 0.03 electron. In our tests such counts followed large changes of a gradient, but not always those of about 10%.", "Where the asymmetry is near 1, Vzz's sign and axis say little.", "The remaining notes are on the crystal's structure and ground state.", "The ground state's band edges weren't searched for again with spin–orbit coupling, so its gap with that may be too wide."]}, "run_times": {"this_property": ["r²SCAN+rVV10 single point with electric field gradients (60 atoms, 48 k-points): 47 s on 16 vCPUs (Intel Xeon).", "r²SCAN+rVV10 single point (60 atoms, 48 k-points): 69 s on 16 vCPUs (Intel Xeon).", "Together these used 31 vCPU-minutes."]}}